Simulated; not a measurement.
{"material": "amorphous Zn₄₈Ga₂₂Sn₁₈In₁₂ oxide", "family": "amorphous oxide semiconductors", "design": {"base": "Zn", "second": "Sn", "second_percent": 18, "third": "In", "third_percent": 12, "fourth": "Ga", "fourth_percent": 22}, "nominal_atomic_percent": {"Ga": 9.36, "In": 5.11, "O": 57.45, "Sn": 7.66, "Zn": 20.43}, "method": "The learned potential PET-MAD-S 1.6 cooled 6 melts of about 98 atoms (starting temperature 2800 to 3800 K) at 63 to 84 K/ps, with its pressure corrected to DFT's, to 45% of their starting temperature, and then to 300 K in a few ps. r²SCAN+rVV10 then relaxed each glass's atoms and volume at 0 K. Springs kept the hot anions from pairing. So fast a quench leaves more disorder than a real glass has, and the composition may really crystallise or unmix. VASP then calculated the cells in r²SCAN+rVV10 at one k-point, without spin. A cell counts as relaxed if no force is over 0.15 eV/Å. A learned potential proposes how the ions follow a strain or a field, and directions in which it slides are pinned. That can leave one cell's modulus a fifth too high. The moduli are Voigt's averages, an upper bound. Neighbours are counted within 1.32 times the cation's usual distance to its three nearest anions, and their means are over the cations. The mean bond length averages each kind of bond's median. The formation energy is from the elements' crystals and molecules, whose runs had their own cutoff and k-meshes, with no correction. The electrons' responses are plain r²SCAN's. ε∞ is from our DFT code, by perturbation theory on a 3×3×3 mesh, with the cells as VASP had relaxed them. The ions' part of κ is VASP's, with Born charges from a finite field at one k-point. The spectrum is VASP's, of independent electrons on a 3×3×3 mesh, with the empty bands raised by HSE06's shift. Tauc's line is fitted where α is 30,000 to 200,000 per cm, and no gap is given where it ends well below the cells' lowest transitions. The index is at 633 nm, from our DFT code's ε∞, with that spectrum's dispersion.", "check_against_measurements": {"summary": "Against measurements on dense films and bulk glasses of oxides and oxynitrides, this method's mean error, and its root-mean-square error in a change, were: density 1% low and 5% (45 cases); Young's modulus 18% low and 21% (29 cases); index 1% high and 3% (34 cases); dielectric constant κ 3% low and 37% (76 cases); Tauc gap 13% low and 23% (31 cases, and 1 with no value). Over amorphous materials of all sorts, they were 1% high and 2% for 50 bond lengths, and 1% high and 13% for 53 coordination numbers. No formation energy or thermal conductivity was compared. Those cases had ε∞ from VASP's finite field at one k-point, so the index and κ with our DFT code's ε∞ haven't been compared with measurements.", "properties": {"density": {"bar": "met", "least_change_taken_as_resolved": "12%"}, "Young's modulus": {"bar": "missed, with an error in a change of 21% (23% among films), against a bar of 11% and 64% for predicting no change", "least_change_taken_as_resolved": "26%"}, "refractive index": {"bar": "missed, with an error in a change of 4.1% among films, against a bar of 3.5% and 19% for predicting no change", "least_change_taken_as_resolved": "7%"}, "dielectric constant κ": {"bar": "missed, with an error in a change of 37% (45% among films), against a bar of 15% and 90% for predicting no change", "least_change_taken_as_resolved": "57%"}, "mean bond length": {"bar": "missed, with an error in a change of 2.7% among films, against a bar of 2% and 22% for predicting no change", "least_change_taken_as_resolved": "4%"}, "mean coordination number": {"bar": "missed, with an error in a change of 13% (15% among films), against a bar of 10% and 69% for predicting no change", "least_change_taken_as_resolved": "17%"}}}, "density_g_per_cm3": {"mean": 5.889, "standard_error": 0.079, "cells": 6}, "youngs_modulus_gpa": {"mean": 105.23, "standard_error": 4.038, "cells": 6}, "refractive_index": {"mean": 2.063, "standard_error": 0.014, "cells": 4}, "static_dielectric_constant": {"mean": 13.645, "standard_error": 0.875, "cells": 4}, "mean_coordination": {"mean": 4.763, "standard_error": 0.067, "cells": 6}, "mean_bond_length_angstrom": {"mean": 2.009, "standard_error": 0.005, "cells": 6}, "formation_energy_ev_per_atom": {"mean": -1.743, "standard_error": 0.007, "cells": 6}, "reuss_lower_bound_on_youngs_modulus_gpa": 97.102, "neighbours": {"Ga": {"O": {"number": 4.407, "median_distance_angstrom": 1.882}}, "In": {"O": {"number": 5.633, "median_distance_angstrom": 2.168}}, "O": {"Ga": {"number": 0.708, "median_distance_angstrom": 1.882}, "In": {"number": 0.503, "median_distance_angstrom": 2.168}, "Sn": {"number": 0.765, "median_distance_angstrom": 2.061}, "Zn": {"number": 1.554, "median_distance_angstrom": 1.99}}, "Sn": {"O": {"number": 5.711, "median_distance_angstrom": 2.061}}, "Zn": {"O": {"number": 4.35, "median_distance_angstrom": 1.99}}}, "notes_on_the_results": {"remarks": ["HSE06's highest filled and lowest empty levels at Γ, which may be a defect's, lie 2.51, 2.64, 2.39, 2.59 eV apart in the cells. It puts the six levels on each side of the gap 1.23 eV further apart, on average, than r²SCAN does.", "No Tauc gap is given, since the fitted line ends below the cells' lowest transitions.", "The cells' own indices are 2.086, 2.054, 2.084, 2.026, and those cells' mean density is 5.833 g/cm³."]}, "run_times": ["r²SCAN response to a field in our DFT code, 4 runs (96 to 99 atoms): 27 to 30 s each on one H100."]}